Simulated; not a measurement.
{"subject": "Diffusion of one Sn adatom on Si(111), with one Cl on each top Si atom", "series": ["Adatoms on Si(111), with one Cl on each top Si atom, in which the adatom changes"], "substrate": "The cell has Cl₉H₉Si₅₄ and one adatom, in 11.53 × 11.53 Å at 120°, and is 26.1 Å high. The slab was cut from the bulk crystal, with 3 bilayers and an H-capped back. The lowest bilayer and its H are held. Its lattice constants are r²SCAN+rVV10's. The clean slab was relaxed in each semilocal method, also from one random shake, which found nothing lower by over 0.02 eV.", "method": {"r²SCAN+rVV10": "Plane-wave PAW in our DFT code, with a cutoff of 510 eV (the middle of a smooth one), 2 × 2 k-points centred on Γ, Gaussian smearing of 0.01 eV extrapolated to zero, and a dipole correction. Spin is collinear, with a free moment. Each site and saddle is converged to 0.03 eV/Å on DFT's own forces, and each saddle's DFT curvature along its path is negative or nearly zero, unless a doubt says otherwise. Forces had an SCF tolerance of 1e-6 eV an atom, which is looser than the default. Each energy had the default, and the program's search for lower electronic states.", "rev-vdW-DF2": "Converged in the same way in the same cell, with a cutoff of 510 eV. Its points began at r²SCAN+rVV10's, and it had no search of its own for other sites or paths.", "PBEsol": "Converged in the same way in the same cell, with a cutoff of 510 eV. r²SCAN+rVV10's points didn't give its barriers, so it had a search of its own, from those paths.", "HSE06+D3(BJ)": "Single points on r²SCAN+rVV10's structures, at 510 eV, with the search for lower electronic states. D3 has its published weights, under which its coefficients can jump along a path, so the barriers are HSE06's without it. Only each route's highest saddle was repeated.", "search": "The learned potential PET-MAD-S v1.6.0 and then PET-OMat-S v1.0.0, corrected to this case's 42 r²SCAN+rVV10 points, proposed the structures. From 8 unlike places it found 2 sites and traced 3 paths between sites. Exchange with the surface's atoms isn't covered. Every energy here is DFT's, but which sites a saddle joins, and the stability of each point in other directions, rest on that corrected potential. Two uncorrected potentials also relaxed starts on and between the surface's caps. DFT tried 4 proposals of theirs, which gave a site under the lowest until then. Further rounds let routes stop at minima beneath the surface that lie above the lowest site, but DFT converged no lower route, so the sites and routes are the earlier rounds'.", "left_out": "The energies have no zero-point or thermal part, and no spin–orbit coupling. The cell is neutral, and the surface has no defects but those named."}, "known_errors": ["Against 87 measured barriers on flat faces, mostly of metals, r²SCAN+rVV10's median error is 26% (0.08 eV), more often too high than too low, which misses our mark of 20%. Between cases that share an adatom or a substrate and differ by over 0.1 eV, it has the right order in 169 of 186 pairs, with a mean error of 47% of the mean difference. The measurements have errors too, and those of different laboratories sometimes differ severalfold. Only 9 of them aren't on metals (Ge(001), Si(001), TiO2(110), graphene), and there the median error is 31% (0.09 eV), or 26% in PBEsol.", "Against 26 measured adsorption energies of metal atoms, nearly all on metals, r²SCAN+rVV10's median error is 26% (0.53 eV; always guessing the measured median gives 15%), and it binds too strongly in 21. That misses our mark of 10%.", "A harder search from other starts, begun on another potential, was made for 19 random cases of this sort (4 slower ones, on the less symmetric faces above all, had not ended, and may do worse). It changed 1 of 18 barriers by over 0.03 eV (+0.12 eV), and 3 more had a value in only one of the searches. Rearranged structures are only met by chance, and it met one over 0.1 eV below the usual search's lowest in 4 of those cases. In one its lowest site was 0.1 eV (3%) lower.", "Thicker or wider slabs of this sort weren't tried with an adatom."], "meanings": "An adsorption energy is from the clean slab and the free atom, and is negative where the atom binds. A barrier for hopping is the highest saddle on the lowest route that was found from the adatom's lowest site to a copy of it, less that site's energy. A structure counts as rearranged, and not as a site, if an atom of the slab has left its place, or if the adatom lies over 2 Å below where it would touch the slab from above (by covalent radii). The capping Cl isn't counted in that height, so a site may lie between the caps or under them. At a site no such Cl has come off the slab.", "doubts": ["Some of these results are doubtful; see the notes after them."], "energies_eV": {"barrier for hopping, in the easiest direction": {"r²SCAN+rVV10": 0.443, "rev-vdW-DF2": 0.52, "PBEsol": 0.558, "HSE06": 0.51}, "adsorption energy": {"r²SCAN+rVV10": -0.883, "rev-vdW-DF2": -1.124, "PBEsol": -1.392, "HSE06+D3(BJ)": -1.046}, "adsorption energy in the rearranged structure": {"r²SCAN+rVV10": -1.248}}, "agreement_between_methods": ["The barrier for hopping spans 0.115 eV among these 4 methods, or 23% of their mean size.", "The adsorption energy spans 0.509 eV among these 4 methods, or 46% of their mean size.", "They agree on the sign of each energy that more than one of them gives."], "second_code": "r²SCAN+rVV10 single points in VASP, on our DFT code's structures in that functional, at 600 eV and with its own PAW datasets, put the barrier for hopping in the easiest direction at 0.429 eV. That is -0.014 eV (-3%) from our DFT code's, and VASP's largest force on a free atom is 0.05 eV/Å.", "rates_per_second": {"about": "At 25, 100, 250 and 400 °C, for crossing one copy of that saddle from the site that its barrier counts from, by transition-state theory with no tunnelling or recrossing. Every method takes r²SCAN+rVV10's prefactors, which treat the adatom alone, on a held slab, as a quantum harmonic oscillator. The prefactors haven't been checked against measurements, and an error of 0.1 eV in a barrier changes a rate 49-fold at 25 °C and 5.6-fold at 400 °C.", "hopping, in the easiest direction": {"prefactor": "3.2e12, 3.2e12, 3.2e12, 3.2e12 (from vibrations of 2.6, 2.6 and 3.7 THz at the site, and 2.7 and 2.8 THz across the saddle)", "r²SCAN+rVV10": "1.0e5, 3.3e6, 1.7e8, 1.5e9", "rev-vdW-DF2": "5.2e3, 3.0e5, 3.1e7, 4.1e8", "PBEsol": "1.2e3, 9.3e4, 1.3e7, 2.1e8", "HSE06": "7.7e3, 4.1e5, 3.9e7, 4.8e8", "fastest_over_slowest": "88, 36, 13, 7.3"}}, "routes_in_r²SCAN+rVV10": {"barrier for hopping, in the easiest direction": "Routes of this height span the whole plane. On the corrected potential one of them has 3 moves, of 1.8, 1.5 and 1.8 Å, and advances by (1.9, -3.3) Å."}, "sites_and_saddles_in_r²SCAN+rVV10": {"lowest site": {"nearest_neighbours_A": "3 Cl at 2.80, 1 Si at 2.81", "height_over_the_clean_slab's_outermost_atom_A": 0.71, "most_displaced_atom_of_the_slab": "Si, by 0.73 Å", "adatom's_Hirshfeld_moment_muB": 0.0, "highest_filled_and_lowest_empty_level_at_the_sampled_k_points_from_the_vacuum_eV": {"r²SCAN+rVV10": [-4.7, -4.1], "HSE06+D3(BJ)": [-4.86, -3.99]}, "atoms_around_the_adatom_A": "Sn 0.00 0.00 0.00; Cl 2.36 -1.36 -0.64; Cl 0.00 2.72 -0.64; Cl -2.36 -1.36 -0.64; Si 0.00 0.00 -2.81; Si -2.01 -1.16 -2.76; Si 0.00 2.32 -2.76; Si 2.01 -1.16 -2.76"}, "saddle of the hop": {"energy_over_the_lowest_site_eV": 0.443, "nearest_neighbours_A": "2 Cl at 2.65", "height_over_the_clean_slab's_outermost_atom_A": 1.28, "most_displaced_atom_of_the_slab": "Cl, by 0.42 Å", "adatom's_Hirshfeld_moment_muB": 0.73, "cell's_moment_muB": 0.5, "adatom's_rough_share_of_the_motion_along_the_path": 0.78, "atoms_around_the_adatom_A": "Sn 0.00 0.00 0.00; Cl -1.87 -1.34 -1.31; Cl 0.22 2.29 -1.31; Cl 2.64 -1.52 -1.34; Si 0.39 -0.22 -4.03; Si -1.60 -1.32 -3.49; Si 0.35 2.05 -3.49"}, "other site 1": {"energy_over_the_lowest_site_eV": 0.321, "nearest_neighbours_A": "2 Cl at 2.70", "height_over_the_clean_slab's_outermost_atom_A": 1.82, "most_displaced_atom_of_the_slab": "Si, by 0.13 Å", "adatom's_Hirshfeld_moment_muB": 0.93, "cell's_moment_muB": 2.0, "atoms_around_the_adatom_A": "Sn 0.00 0.00 0.00; Cl -1.25 1.54 -1.82; Cl 0.71 -1.86 -1.82; Cl 2.63 1.52 -1.85; Cl -3.07 -1.78 -1.83; Si -1.17 1.54 -4.02; Si 0.75 -1.79 -4.02"}, "rearranged structure": {"energy_over_the_lowest_site_eV": -0.365, "nearest_neighbours_A": "1 Si at 2.57, 2 Si at 2.58, 1 Si at 2.71", "height_over_the_clean_slab's_outermost_atom_A": -1.58, "most_displaced_atom_of_the_slab": "Si, by 3.18 Å, with its neighbours 1 Cl at 2.07, 1 Sn at 2.71 Å", "adatom's_Hirshfeld_moment_muB": 0.0, "highest_filled_and_lowest_empty_level_at_the_sampled_k_points_from_the_vacuum_eV": {"r²SCAN+rVV10": [-5.59, -4.44]}, "atoms_around_the_adatom_A": "Sn 0.00 0.00 0.00; Si -1.96 1.13 -1.22; Si 1.95 1.12 -1.26; Si 0.01 -2.25 -1.26; Si 0.58 -0.36 2.63; Cl -1.01 0.58 3.55; Si -1.91 -3.33 -0.50; Si 1.93 3.32 -0.50; Si 3.85 0.01 -0.52; Si 1.92 -3.34 -0.52; Si -1.94 3.34 -0.50; Si -3.87 0.01 -0.50; Cl -1.86 -3.24 1.58; Cl 1.88 3.24 1.58; Cl 3.82 0.01 1.56; Cl 1.91 -3.33 1.56; Cl -1.93 3.36 1.57; Cl -3.88 0.00 1.57"}}, "in_the_other_searches": {"PBEsol": {"lowest site": {"nearest_neighbours_A": "3 Cl at 2.75, 1 Si at 2.87", "size_of_the_adatom's_moment_muB": 0.0}, "saddle of the easiest hop": {"nearest_neighbours_A": "2 Cl at 2.62", "size_of_the_adatom's_moment_muB": 0.68}}}, "clean_surface": {"band_edges_on_a_Γ_centred_3x3_mesh_from_the_vacuum_eV": {"r²SCAN+rVV10": [-5.93, -4.74], "HSE06+D3(BJ)": [-6.26, -4.64]}, "the_same_at_the_k_points_of_the_adatom's_runs,_which_can_miss_the_edges": {"r²SCAN+rVV10": [-5.93, -4.74], "HSE06+D3(BJ)": [-6.26, -4.64]}}, "free_atom": {"moment_muB": {"r²SCAN+rVV10": 2.0, "rev-vdW-DF2": 2.0, "PBEsol": 2.0, "HSE06+D3(BJ)": 2.0}, "has_fractional_occupations_in": ["rev-vdW-DF2", "PBEsol"]}, "notes_on_the_results": {"doubts": ["r²SCAN+rVV10 converged on a lower saddle than the one given, which the search's last paths don't include, so it may have missed a lower route.", "The search met a structure in which the atom has gone beneath the surface, or displaced or reacted with its atoms, and which is 0.36 eV lower in r²SCAN+rVV10. So any barriers are those of a metastable adatom, and the barrier to that structure, which wasn't calculated, may be lower.", "In r²SCAN+rVV10 the saddle of the hop has partly filled or nearly touching levels, so the energy and moment there may depend on the cell and the k-mesh, and no polaron was sought.", "For the saddle of the hop, the program warned in HSE06+D3(BJ) of changed filling.", "For the lowest site, the program warned in HSE06+D3(BJ) that D3's coefficients switch near this geometry, which affects the adsorption energy.", "In HSE06+D3(BJ) the saddle of the hop has partly filled or nearly touching levels, so the energy and moment there may depend on the cell and the k-mesh, and no polaron was sought."]}, "run_times": ["r²SCAN+rVV10 relaxation of a clean slab in our DFT code (72 atoms): 63 s on 16 vCPUs (AMD EPYC).", "search for sites and paths on the learned potential PET-MAD-S v1.6.0 (73 atoms): 82 s on 8 vCPUs (AMD EPYC).", "r²SCAN+rVV10 single points that steer the search in our DFT code, 11 runs (73 atoms): 11 to 24 s each on one H100.", "search for sites and paths on the learned potential PET-OMat-S v1.0.0, corrected to the DFT points so far, 11 runs (73 atoms): 91 to 196 s each on 8 vCPUs (AMD EPYC, Intel Xeon).", "r²SCAN+rVV10 points that settle a minimum, and its search for lower states, in our DFT code, 5 runs (73 atoms): 35 to 104 s each on one H100.", "r²SCAN+rVV10 points that settle a saddle, and its search for lower states, in our DFT code, 3 runs (73 atoms): 64 to 69 s each on one H100.", "search for sites between the caps, on the learned potential PET-MAD-S v1.6.0 (73 atoms): 86 s on 16 vCPUs (AMD EPYC).", "search for sites between the caps, on the learned potential PET-OMat-S v1.0.0 (73 atoms): 38 s on 16 vCPUs (Intel Xeon).", "r²SCAN+rVV10 single point of a clean slab, with the search for lower states, in our DFT code (72 atoms): 93 s on 16 vCPUs (AMD EPYC).", "r²SCAN+rVV10 states of a free atom in our DFT code (1 atoms): 259 s on 8 vCPUs (AMD EPYC).", "r²SCAN+rVV10 single point of a clean slab, for its band edges, in our DFT code (72 atoms): 9 s on one H200.", "r²SCAN+rVV10 single points for the adatom's vibrations in our DFT code, 2 runs (73 atoms): 15 to 23 s each on one H100.", "rev-vdW-DF2 relaxation of a clean slab in our DFT code, 2 runs (72 atoms): 29 to 135 s each on 16 vCPUs (AMD EPYC).", "rev-vdW-DF2 single point of a clean slab, with the search for lower states, in our DFT code (72 atoms): 70 s on 16 vCPUs (AMD EPYC).", "rev-vdW-DF2 states of a free atom in our DFT code (1 atoms): 86 s on 8 vCPUs (AMD EPYC).", "rev-vdW-DF2 points that settle a minimum, and its search for lower states, in our DFT code (73 atoms): 28 s on one H100.", "rev-vdW-DF2 points that settle a saddle, and its search for lower states, in our DFT code, 2 runs (73 atoms): 40 to 47 s each on one H100.", "PBEsol relaxation of a clean slab in our DFT code, 2 runs (72 atoms): 15 to 85 s each on 16 vCPUs (AMD EPYC).", "PBEsol single point of a clean slab, with the search for lower states, in our DFT code (72 atoms): 77 s on 16 vCPUs (AMD EPYC).", "PBEsol states of a free atom in our DFT code (1 atoms): 78 s on 8 vCPUs (AMD EPYC).", "PBEsol points that settle a minimum, and its search for lower states, in our DFT code, 2 runs (73 atoms): 28 to 39 s each on one H100.", "PBEsol points that settle a saddle, and its search for lower states, in our DFT code, 3 runs (73 atoms): 75 to 124 s each on one H100.", "PBEsol single points that steer the search in our DFT code, 3 runs (73 atoms): 20 to 27 s each on one H100.", "HSE06+D3(BJ) single point of a clean slab, with the search for lower states, in our DFT code (72 atoms): 25 s on one H200.", "HSE06+D3(BJ) states of a free atom in our DFT code (1 atoms): 126 s on 8 vCPUs (AMD EPYC).", "HSE06+D3(BJ) single point of a clean slab, for its band edges, in our DFT code (72 atoms): 11 s on one H200.", "HSE06+D3(BJ) single points, with the search for lower states, in our DFT code (73 atoms): 60 s on one H100."]}